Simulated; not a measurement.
{"formula": "MgSiP2", "space_group": "Pna2_1", "property": "point defect", "of": {"defect": "Mg on Si's site"}, "method": {"name": "r²SCAN supercell at one k-point, searched from several starting structures in PBEsol, corrected for its size, and set against HSE06's band edges", "program": "VASP 6.6.1, with our DFT code for the band edges and the permittivity, and pydefect 0.10.1 for the correction", "known_error": "This sort of defect wasn't checked systematically, but donors' levels deeper than 0.1 eV were 0.4 eV from measured ones on average, and anion vacancies' 0.6 eV, and localised holes were up to 0.8 eV too deep; formation energies were 0.5 eV off for Schottky and Frenkel pairs, nearly all in halides, and a like calculation of neutral oxygen vacancies was 0.8 eV off."}, "notes": ["Charges from +2 to −2 were calculated, in a supercell of 64 atoms whose images lie 12.2 Å apart. There, at one mean-value k-point, away from Γ, VASP relaxed 17 defect structures with PBEsol, and then, with r²SCAN, the best at each charge that the defect held. A relaxation stops, often at its first step in the second functional, once it is predicted to gain under 4 meV more in the first or 8 meV in the second, and that gain is counted. One that runs out of steps may have up to 50 meV left. The size correction (after Kumagai and Oba) uses a static permittivity of 9.7 to 10.4 by axis.", "The remaining notes are on the crystal's structure and ground state.", "The gap in r²SCAN is typically 20 to 30% too narrow, by our tests."], "caution": "Some of these results are doubtful; see the notes after them.", "structure": {"cell": {"a": 6.574, "b": 8.04, "c": 6.349}, "sites": [["Mg", "4a", 0.0881, 0.1205, 0], ["Si", "4a", 0.0694, 0.626, 0.0038], ["P", "4a", 0.0524, 0.6072, 0.3593], ["P", "4a", 0.1029, 0.1458, 0.3997]], "relaxed_in": "r²SCAN", "starting_structure": "a calculated one from the Alexandria database"}, "values": {"host_band_gap_eV": 2.54, "stable_charges": [0, -1, -2], "further_charges_may_be_stable": true, "transition_levels": [{"charges": "0/-1", "above_valence_band_eV": null, "below_conduction_band_eV": null}, {"charges": "-1/-2", "above_valence_band_eV": 0.91, "below_conduction_band_eV": 1.64, "kind": "hole localised at the defect"}], "formation_energy_with_fermi_level_at_valence_band_top_eV": {"0": null, "-1": 3.37, "-2": 4.28}, "formation_energy_with_fermi_level_in_mid_gap_eV": 1.73, "growth_for_these_energies": {"favours_the_defect": "most", "chemical_potentials_from_elements_at_0_K_eV": {"Mg": -1.25, "Si": -0.48}, "in_equilibrium_with": ["solid Mg₃P₂ from the Materials Project", "solid MgP₄ from the Materials Project"]}, "opposite_growth": {"chemical_potentials_from_elements_at_0_K_eV": {"Mg": -1.37, "Si": 0.0}, "in_equilibrium_with": ["solid SiP from the Materials Project"], "adds_to_formation_energy_eV": 0.6}, "unpaired_electrons": {"-1": 1, "-2": 0}}, "ground_state": {"method": "r²SCAN", "program": "our DFT code", "energy_above_hull_meV_per_atom": 0, "magnetic_order": "none"}, "notes_on_the_results": {"notes": ["Aligned by the mean electrostatic potential, HSE06's valence-band top lies 0.31 eV below r²SCAN's, and its conduction-band bottom 0.10 eV above r²SCAN's, whose gap is 2.13 eV with the supercell's settings. Unless it is said below, a deep level stays put while those edges move, so its depth changes by that edge's shift.", "The level (0/−1) isn't given: a further hole may well be held like the one before it, but this method can't show how deeply. At the level (−1/−2) the hole is localised on a single P (one with 3 Mg and 1 Si neighbours). Its energy is taken from the orbital that it empties, in the distorted cell with that orbital filled, since r²SCAN would spread it out, and moves with the valence-band top from r²SCAN to HSE06. In our tests holes that spread this far over their neighbours came out 0.2 to 0.3 eV too deep in a cell of the usual size. It isn't known whether the defect can turn positive.", "At a charge of −2, it has 4 P at 2.45 Å, where Si had 4 P at 2.24 to 2.27 Å. At a charge of −1 the defect has the localised hole. 44% of its orbital is on one P, with 9% on another P nearby. The first P's bond to Si, of 2.16 Å, lengthens by 0.03 Å, and its 3 bonds to Mg, of 2.46 Å, lengthen by between 0.04 and 0.15 Å.", "The following capture's numbers are only for information, and aren't settled, since the carrier is loosely trapped, and in GaN such a one's emission came out 0.8 eV too low. At a charge of −1 the defect can capture an electron from the conduction-band bottom, which frees 1.64 eV. The atoms then move, by 1.5 amu^½ Å in mass-weighted distance, and give 0.22 eV to phonons, so the emission peaks at 1.41 eV. Of that relaxation, 0.05 eV is the correction for the cell's size, mostly for the ions' polarisation beyond it. The motion and its forces are only those within the cell. By the forces that set off that motion, the phonons' mean energy is 40 meV, and so the Huang–Rhys factor is 5.6. That makes the band 0.22 eV wide at half its height in the cold, and 0.28 eV at 300 K. The two states' parabolas cross 2.2 eV up, which is the classical barrier to capture without light. Any error in HSE06's gap passes into these energies.", "These further numbers aren't settled. States at a charge of +1 and 0 aren't counted, since this method can't put a further, loosely held hole on the same footing as the trapped first one. If they are counted, then by r²SCAN's own states, at +2, +1, 0, −1 and −2, without the trapped one, the metastable (0/−1) lies 0.21 eV above the valence-band top, and (+1/−1) lies 0.57 eV above the valence-band top. A carrier in a wide orbital is counted from its band edge there, and moves with it from r²SCAN to HSE06. The energy of so spread a hole depends on the cell. At its one k-point, the perfect crystal's highest filled level lies 0.12 eV below the valence-band top.", "These numbers aren't settled, and are only for information. With the Fermi level at the valence-band top, the formation energy came out at 3.29 eV or less at a charge of 0. A bound isn't a run's energy, but that of the next charge with a weakly bound carrier added.", "With the Fermi level less than 0.41 eV below the conduction-band bottom its energy is below zero, so it would form until it had pushed the Fermi level back.", "Only the nearest neighbours are listed, so longer bonds may be left out. HSE06 often makes so wide a gap too narrow, by a few tenths of an eV or, in the widest, by over 2 eV, so levels may lie further from one edge or both than is given, and one just inside the true gap may be missed. The edges' error also passes into the formation energies of charged states, and of those with a shallow or localised carrier.", "Another form of this crystal is 2 meV per atom lower, so this one may be unstable to a distortion that this supercell can't hold."]}, "run_times": {"this_property": ["Our DFT code, r²SCAN single point (16 atoms, 36 k-points): 12 s on 4 vCPUs (AMD EPYC).", "Our DFT code, HSE06 single point with band energies (16 atoms, 36 k-points, bands at 6 k-points): 2.0 min on 16 vCPUs (AMD EPYC).", "Our DFT code, r²SCAN single point with band energies (16 atoms, 64 k-points, bands at 4 k-points): 15 s on 4 vCPUs (AMD EPYC).", "Our DFT code, r²SCAN DFPT Γ-point phonons, permittivity and Born charges with their ground state (16 atoms, 48 k-points, 180-point k-mesh for the density and further k-points of its own for the field's response): 90 s on 16 vCPUs (AMD EPYC).", "pydefect, finite-size charge corrections, 22 runs: 2 to 3 s each on 4 vCPUs, summing to 45 s.", "Its runs, timed or not, include those on the perfect crystal, and any on an element, but not those behind its hull of competing phases."]}}